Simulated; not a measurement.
{"formula": "YSc2Ru", "space_group": "Cmcm", "property": "orbital make-up of the electronic states", "method": {"name": "r²SCAN, with Löwdin's projections of the states", "program": "our DFT code", "known_error": "In our tests on 61 crystals, our DFT code and VASP agreed within 0.05 eV on a centre and 1 point on a share nine times in ten, but another choice of orbitals often changes a share by 10 to 60% of itself, and typically moves a centre by 0.1 eV, or by 0.3 for an early metal's d and 0.7 for a metal's p."}, "notes": ["Our DFT code projects the states on free atoms' orbitals, made orthogonal by Löwdin's method, and our own script averages over energy, so counts and shares are approximate.", "A shell's centre is the mean energy of the middle 80% of its filled states, over all its element's atoms, and its marks are the means around their 10% and 90% points. Its count includes its share of the bonds, so a formally empty shell has one too.", "Energies are from the Fermi level, and states are counted down to −12 eV, or −17 for Y 4d and Sc 3d. A shell may have gaps between its marks, so its centre is a mean and needn't be a level. Weight in a distant band can pull a mark far out, and the centre too.", "Densities of states are of both spins, and are converged to about 5%, except beside narrow peaks and in dips. Those at the Fermi level are averaged over about 0.1 eV, so beside a steep edge they take in its tail.", "The rest of the states lies in shells that aren't named, such as most elements' outer s, or in no orbital, as between the atoms. Most metals' empty p shells aren't projected on, so their neighbours' counts and shares take in part of that weight.", "The d shells of Y and Sc are wide enough to take in part of the neighbours' states, so their weight in the filled states and at the Fermi level can be too high."], "caution": "The crystal's structure or ground state is in some doubt; see the notes after the results.", "values": {"filled_shells": {"Y 4d": {"electrons_per_atom": 2.1, "centre_eV": -1.62, "lower_mark_eV": -3.0, "upper_mark_eV": -0.2}, "Sc 3d": {"electrons_per_atom": 1.7, "centre_eV": -1.62, "lower_mark_eV": -2.9, "upper_mark_eV": -0.2}, "Ru 4d": {"electrons_per_atom": 7.6, "centre_eV": -2.24, "lower_mark_eV": -3.0, "upper_mark_eV": -1.3}}, "states_at_the_fermi_level_per_eV_per_atom": 0.91, "mean_states_per_eV_per_atom_in_ranges_from_the_fermi_level": {"−1.5 to 0 eV": 0.72, "−0.3 to 0 eV": 0.89, "0 to 0.3 eV": 1.05, "0 to 1.5 eV": 1.29}, "shares_at_the_fermi_level_percent": {"Sc 3d": 51, "Y 4d": 25, "Ru 4d": 7, "the rest": 17}, "states_at_the_fermi_level_per_eV_per_atom_of_its_element": {"Y 4d": 0.92, "Sc 3d": 0.93, "Ru 4d": 0.24}}, "structure": {"cell": {"a": 3.818, "b": 11.448, "c": 8.463}, "sites": [["Y", "4c", 0, 0.0677, 0.25], ["Sc", "8f", 0, 0.3512, 0.0664], ["Ru", "4c", 0, 0.753, 0.25]], "relaxed_in": "r²SCAN", "starting_structure": "a calculated one from the Alexandria database"}, "ground_state": {"method": "r²SCAN", "program": "our DFT code", "energy_above_hull_meV_per_atom": 58, "magnetic_order": "ferromagnetic", "kind_of_order_is_decided_in_this_method": false}, "notes_on_the_results": {"notes": ["Within 1.5 eV of the Fermi level the density of states, per eV and atom and averaged over about 0.1 eV, is highest (1.45) at +0.40 eV. Within 1.5 eV of the Fermi level it is lowest (0.56) at −0.90 eV.", "The remaining notes are on the crystal's structure and ground state.", "The magnetic order is undecided, since a rougher run with opposed spins, which are slight within the atomic spheres, ended near or below parallel spins and wasn't followed up. DFT often gives a metal weak moments that the real one lacks, so this one's may not be real."]}, "run_times": {"this_property": ["Our DFT code, r²SCAN single point with density of states (8 atoms, 500 k-points, 2,592-point k-mesh for the density of states, spin-polarised): 77 s on 16 vCPUs (AMD EPYC)."]}}